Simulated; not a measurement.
{"formula": "Nb2Mn3Pd", "space_group": "Ama2", "property": "altermagnetism and spin splitting", "method": {"name": "r²SCAN", "program": "dft", "known_error": "Its classing of a given order agreed with a second analysis for all 137 antiferromagnets in our tests, so it is as sure as the calculated order and structure."}, "notes": ["These values belong to the calculated collinear order, which may well not be the real one, and another order would have others.", "The remaining notes are on the crystal's structure and ground state.", "r²SCAN can give a metal moments that are too large, or that the real one lacks, and can choose the wrong order.", "r²SCAN's large moments on Mn made several metals' volumes over 5% too large in our tests."], "caution": "The crystal's structure or ground state is in some doubt; see the notes after the results.", "structure": {"cell": {"a": 8.233, "b": 8.86, "c": 5.03}, "sites": [["Nb", "8c", 0.0655, 0.1694, 0], ["Mn", "4b", 0.25, 0.1719, 0.4991], ["Mn", "4b", 0.25, 0.4147, 0.2933], ["Mn", "4b", 0.25, 0.4146, 0.7696], ["Pd", "4a", 0, 0, 0.52]], "relaxed_in": "r²SCAN", "starting_structure": "a calculated one from the Alexandria database"}, "values": {"is_altermagnet": false, "largest_spin_moment_within_a_sphere_μB": 3.27, "best_other_order_less_best_altermagnet_meV_per_magnetic_atom": -47}, "ground_state": {"method": "r²SCAN", "program": "dft", "energy_above_hull_meV_per_atom": 99, "magnetic_order": "antiferromagnetic"}, "notes_on_the_results": {"notes": ["In the calculated order, spins are opposed in all of the Mn1–Mn2 pairs at 2.39 Å and in all of the Mn2–Mn3 pairs at 2.40 Å. An element's sites are numbered as they come in the structure. The real crystal's pattern can be another.", "It isn't an altermagnet, since a translation takes one spin's atoms to the other's, which makes the two spins' bands the same at every k-point. Of the orders that were searched, the best altermagnet lies 47 meV per Mn higher. That compares the best order of each sort on the structure and k-points of the search's rougher runs, and so leaves out what each gains by relaxing.", "The remaining notes are on the crystal's structure and ground state.", "The crystal's relaxation began in space group P6_3/mmc with 12 atoms in the primitive cell, and didn't keep that symmetry.", "Against the structure on which the magnetic orders were first compared, the lowest one's relaxation strains the crystal by up to 2.2% and shifts atoms by up to 0.12 Å."]}}